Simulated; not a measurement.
{"formula": "BaFe(SO4)2", "space_group": "P-1", "property": "refractive index and optical absorption", "method": {"name": "r²SCAN+U by independent particles, moved to HSE06's gap, without excitons, local fields, phonons or spin–orbit coupling", "program": "dft", "known_error": "We have no test on magnets, and in our tests on 54 other crystals with direct gaps over 1.2 eV, it missed the refractive index measured below the gap by 3% on average."}, "notes": ["In a magnet one shift for all transitions is crude, and those within an ion's own shell, which colour many such crystals, are missing.", "The onsets share the error of HSE06's gap. In our tests on 44 magnetic insulators of 3d metals, HSE06 missed the measured gap, mostly an edge of absorption, by 0.7 eV on average, and was usually too wide.", "The remaining notes are on the crystal's structure and ground state.", "In our tests on oxides, the gap in r²SCAN with a U missed measured ones by 0.5 eV on average, and was about as often too wide as too narrow.", "r²SCAN+U can choose the wrong magnetic order, or give one to a crystal that really has none.", "With a U, an order of the d orbitals can distort a crystal far more than it really does."], "caution": "Some of these results are doubtful; see the notes after them.", "structure": {"cell": {"a": 4.974, "b": 4.979, "c": 7.618, "alpha": 89.46, "beta": 89.02, "gamma": 60.33}, "sites": [["Ba", "1a", 0, 0, 0], ["Fe", "1b", 0, 0, 0.5], ["S", "2i", 0.3289, 0.3357, 0.2626], ["O", "2i", 0.0765, 0.6403, 0.321], ["O", "2i", 0.2705, 0.0848, 0.3236], ["O", "2i", 0.3327, 0.3322, 0.0675], ["O", "2i", 0.3678, 0.7191, 0.678]], "relaxed_in": "r²SCAN+U (U = 2.5 eV on Fe)", "starting_structure": "a calculated one, made by putting other elements into a structure from the Materials Project or the Crystallography Open Database and relaxing it with the learned potential PET-OMat"}, "values": {"refractive_index_at_long_wavelengths": 1.67, "electronic_permittivity": 2.79, "refractive_index_at_589_nm": 1.69, "birefringence_at_long_wavelengths": 0.005, "birefringence_at_589_nm": 0.006, "abbe_number": 65, "onset_of_direct_absorption_at_1_per_μm_eV": 4.84, "onset_above_band_gap_eV": 0.63, "onset_of_direct_absorption_at_10_per_μm_eV": 6.58, "direct_absorption_at_589_nm_per_μm": 0, "efficiency_of_an_ideal_solar_cell_0.5_μm_thick_by_direct_absorption_percent": 0.0}, "ground_state": {"method": "r²SCAN+U", "program": "dft", "energy_above_hull_meV_per_atom": 17, "magnetic_order": "antiferromagnetic", "kind_of_order_is_decided_in_this_method": false}, "notes_on_the_results": {"notes": ["Every transition is moved up by 0.73 eV, which makes the least direct gap 4.23 eV, as in HSE06. That is also its band gap, to within 0.02 eV.", "The transition across r²SCAN+U's least direct gap is forbidden or nearly so: its Kane energy 2|p|²/m is under 0.01 eV. No transition at that point up to 3.0 eV higher has a mean Kane energy of 1 eV.", "Direct absorption that is under 1 per μm, but can still matter in a thick piece, begins at the least direct gap of 4.23 eV.", "Some polarisation reaches 1 per μm at 4.25 eV, but from 4.90 to 5.84 eV none does, and only at 6.38 eV do they all. The first polarisation lies at 7° from a and the last at 22° from b, 33° apart. In between, the strongest absorption falls back to 0.00 per μm, at 4.56 eV.", "Up to 11 eV, the mean ε₂, smoothed, has peaks of 0.61 at 6.7 eV and 2.5 at 9.8 eV.", "A weaker band lies below the main absorption, and the onset at 1 per μm may be either's.", "The remaining notes are on the crystal's structure and ground state.", "The crystal's relaxation began in space group P-3 with 12 atoms in the primitive cell, and didn't keep that symmetry.", "The magnetic order is undecided, since the lowest states are too close to rank with confidence.", "The gap depends on the order: in r²SCAN+U and on the same k-points, another state, with a net moment of 4.0 μB per formula unit, has a gap that is 0.10 eV narrower."]}, "run_times": {"this_property": ["HSE06 single point with band energies (24 atoms, 18 k-points, bands at 8 k-points, spin-polarised): 74 s on 16 vCPUs (Intel Xeon).", "r²SCAN+U single point with independent-particle optics, 2 runs (24 atoms, 128 k-points, spin-polarised): 3.3 min (1 k-point for the optics, 62 empty bands) and 41 min (91 empty bands) on 16 vCPUs.", "Together these used 12 vCPU-hours."]}}